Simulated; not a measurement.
{"fragment": "Ti(CH2)(CH3)", "formula": "TiC2H5", "face": "TiN(100)", "about": "Part of a network of reactions for the thermal atomic layer deposition of TiN on itself. The slab was cut from the crystal at rev-vdW-DF2's lattice (a = 4.230 Å), and is 6.4 Å thick, with its lowest 50% of atoms held and N and Ti outermost. In rev-vdW-DF2 it had the lowest surface energy of 6 endings with the film's own formula, of 6 low-index faces that aren't polar, each in its smallest cell. In rev-vdW-DF2's tests of this slab with Cl, CO and an adatom, a finer k-mesh than the energies' moved an energy of adsorption by up to 0.03 eV (1.4%), a wider cell (where the site was the same) by 0.010 eV (0.5%), and more held layers by 0.12 eV (6.2%), where the percentages are of those energies' mean size. Its low work function can bring the program's warning of density in the vacuum, but 7.5 Å more vacuum moved the energies of NH₃, NH₂ and Br by under 0.001 eV (0.1% of their binding). Vibrations are taken on a rigid slab, so by the reduced mass the stretch of a bond to one of its N, other than H's, can be a quarter or more too low.", "method": "Plane-wave PAW DFT. rev-vdW-DF2 made the structures and vibrations, from starts that learned potentials proposed, and r²SCAN+rVV10, optB88-vdW and RPBE are single points on those structures. optB88-vdW is close kin to rev-vdW-DF2, so their agreement shows little, and RPBE has no dispersion, so it binds large fragments too weakly. A star marks what is adsorbed. Each fragment is alone in its cell on a clean face, where a film that grows is crowded and rough. Energies are electronic, with no zero-point energy unless they say so. The slab is Ti48N48, with its lowest 48 atoms held, in a cell of 1.07 nm² by 25 Å, with a dipole correction. Its k-mesh is 2×2 shifted for structures and 3×3 for energies, which are extrapolated from a Gaussian smearing of 0.2 eV. Each energy had a search for lower electronic states. rev-vdW-DF2's also tested for a magnet, and the other methods have spin only where it found one. Free molecules and solids were relaxed in rev-vdW-DF2 too, in cells and meshes of their own, and each method has one cutoff for them and the slab. Atoms count as bonded within 1.22 times the sum of their covalent radii plus 0.1 Å, and hollows of different stacking aren't told apart. Wavenumbers are with the slab held still, so by the reduced mass the stretch of a bond to one of its atoms is too low, by up to about half where that atom is much the lighter.", "search": "The learned potential PET-MAD relaxed 112 starts, which were made by docking it at random sites. It then tried 64 changes to the lowest. Another learned potential relaxed 144 more starts. DFT relaxed 4 of the proposed structures.", "known_errors": ["Against 9 binding energies of H, O and small molecules on Ru, Rh and Ir, derived from measurements, the mean absolute error was 0.33 eV (29% of the mean size) in rev-vdW-DF2, 0.49 (43%) in r²SCAN+rVV10, 0.33 (29%) in optB88-vdW and 0.29 (25%) in RPBE. In rev-vdW-DF2, all of them were too strong. RPBE's error is mostly that of NH₃ and two alkanes, which it binds too weakly or not at all. In rev-vdW-DF2, 7 differences between them of over 0.2 eV (0.61 on average) were 25% off, and 100% had the right sign. So rev-vdW-DF2 missed our pass mark (0.2 eV and 25%, with differences under 50% off and 85% right in sign). Trends between faces are barely tested. No measured case had a halogen, a precursor or a large ligand, or was on Mo or a compound.", "In all 26 whole reactions that were checked against tabulated enthalpies (of metal halides, carbonyls and RuO₄), all four methods put the way from the gaseous precursor to the film too far uphill, by a mean 1.6 to 1.9 eV a molecule (47% to 57% of the mean size). Their spread doesn't show this error, and how it's shared among the steps is unknown.", "A random 75 early fragments were searched again, about three times as hard and from another seed. In rev-vdW-DF2 that found a state over 0.1 eV lower (3% of a mean formation energy) in 6 of them, by at most 0.8 eV. The larger ones among them had had about 50 to 65 starts on PET-MAD, where later ones have 112."], "formation_energy_eV": {"reaction": "Ti(solid) + 2 CH4(g) → Ti(CH2)(CH3)* + 1.5 H2(g)", "rev-vdW-DF2": 1.82, "r²SCAN+rVV10": 1.67, "optB88-vdW": 1.65, "RPBE": 2.78, "range": "1.13 eV, 57% of their mean size (0.17 eV without RPBE)", "signs": "agree"}, "in_rev-vdW-DF2": {"bonded": "Ti to 1 N and 4 Ti; C to 1 Ti (×2)", "bonds_to_the_slab_Å": {"Ti1–N(s)": [1.91], "Ti1–Ti(s)": [2.86, 2.89, 2.9, 3.07], "C2–Ti(s)": [2.3], "C5–Ti(s)": [2.43]}, "own_bonds_Å": {"Ti1–C2": 1.94, "C2–H3": 1.1, "Ti1–H4": 2.07, "C2–H4": 1.15, "Ti1–C5": 2.12, "C5–H6": 1.1, "C5–H7": 1.13, "C5–H8": 1.12}, "bader_charge_e": -0.26, "bader_charges_e": {"Ti1": 1.28, "C2": -0.85, "H3": 0.01, "H4": -0.08, "C5": -0.55, "H6": 0.04, "H7": -0.05, "H8": -0.04}, "work_function_eV": {"clean": 3.17, "with_it": 3.57}, "d_band_centre_of_the_bonded_atoms_when_clean_eV": 0.79, "largest_move_of_a_slab_atom_Å": 0.19, "wavenumbers_cm-1": "100 122 146 161 255 285 332 361 375 460 500 528 566 618 687 1089 1301 1388 1418 2549 2691 2767 3042 3052", "poses_and_their_eV_above_it_on_the_structures_mesh": [["Ti to 1 N and 4 Ti; C to 1 Ti (×2)", 0.0], ["Ti to 1 N and 4 Ti; C to 1 Ti (×2)", 0.17]], "structure_Å": "Ti1 0.00 0.00 1.88; C2 -0.71 1.75 2.28; H3 -1.36 2.51 2.74; H4 0.35 1.86 2.70; C5 0.22 -2.05 2.40; H6 0.30 -3.13 2.53; H7 1.13 -1.60 2.88; H8 -0.68 -1.75 3.00; Ti(s) -2.31 -0.43 -0.10; Ti(s) -0.60 2.14 0.02; Ti(s) 2.03 0.44 -0.09; Ti(s) 0.27 -2.17 -0.03; N(s) -0.14 0.00 -0.03"}, "run_times": ["a search for a fragment's poses with the learned potential PET-MAD (104 atoms): 493 s on 16 vCPUs (AMD EPYC).", "relaxations with a learned potential, and not DFT (104 atoms): 22 s on one shared H100.", "rev-vdW-DF2 relaxation of a slab, 5 runs (96 to 104 atoms): 72 to 610 s each on 16 vCPUs (AMD EPYC, Intel Xeon).", "rev-vdW-DF2 single point on a slab, with a search for lower electronic states, 3 runs (96 to 104 atoms): 53 to 708 s each on 16 vCPUs (AMD EPYC, Intel Xeon).", "r²SCAN+rVV10 single point on a slab, with a search for lower electronic states, 2 runs (96 to 104 atoms): 141 to 337 s each on 16 vCPUs (AMD EPYC, Intel Xeon).", "optB88-vdW single point on a slab, with a search for lower electronic states, 2 runs (96 to 104 atoms): 53 to 145 s each on 16 vCPUs (AMD EPYC, Intel Xeon).", "RPBE single point on a slab, with a search for lower electronic states, 2 runs (96 to 104 atoms): 125 to 140 s each on 16 vCPUs (Intel Xeon).", "rev-vdW-DF2 force constants of an adsorbate by finite differences in the DFT code, 2 runs (104 atoms): 501 to 2,410 s each on 16 vCPUs (AMD EPYC, Intel Xeon)."]}